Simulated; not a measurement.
{"formula": "Rb2TiSi3O9", "space_group": "P6_3/m", "property": "Seebeck coefficient against doping and temperature", "of": {"carriers": "electrons"}, "method": {"name": "Boltzmann equation at a constant relaxation time, on HSE06's bands with spin–orbit coupling, as our own script fitted them to its levels and r²SCAN's", "program": "The DFT code and BoltzTraP2 26.3.1", "known_error": "In our only tests with gaps over 1 eV in r²SCAN, on three oxides and TiCoSb, whose gaps reach 2.2 eV, it fell short of all 14 measured coefficients, typically by a third. Our checks add no k-points between the lines that a note describes, so a value can occasionally be off by several times what they show, above all where many bands cross near an edge, as in a supercell."}, "notes": ["Each mass is that of one parabolic band with as many electrons and the same conductivity or Seebeck coefficient.", "While one sign of carrier conducts, the coefficient depends on how the relaxation time changes with energy, and not on its length. The second set of values has scattering in proportion to the density of states, which in doped crystals missed measurements by more, nearly always falling short, and sometimes had the wrong sign.", "Doping only moves the Fermi level in the static crystal's bands, which is crude at 10²¹ per cm³. Phonon drag and polarons are left out, and whether the crystal can be so doped or so heated isn't calculated.", "The remaining notes are on the crystal's structure and ground state.", "In a wide-gap oxide of Ti, V, Nb, Ta, Mo or W, the gap in r²SCAN is typically 0 to 15% below the measured edge of absorption, by our tests."], "caution": "Some of these results are doubtful; see the notes after them.", "structure": {"cell": {"a": 6.905, "c": 9.99}, "sites": [["Rb", "4f", "1/3", "2/3", 0.0586], ["Ti", "2b", 0, 0, 0], ["Si", "6h", 0.3783, 0.1371, 0.25], ["O", "6h", 0.4962, 0.4117, 0.25], ["O", "12i", 0.0344, 0.788, 0.613]], "relaxed_in": "r²SCAN", "starting_structure": "a measured one from the Crystallography Open Database"}, "values": {"net_doping_per_cm3": [1e+18, 1e+19, 1e+20, 1e+21], "seebeck_coefficient_microvolt_per_K": {"300 K": [-810, -611, -413, -217], "600 K": [-847, -648, -450, -249], "900 K": [-860, -661, -463, -262]}, "seebeck_coefficient_with_scattering_by_density_of_states_microvolt_per_K": {"300 K": [-787, -589, -392, -208], "600 K": [-853, -654, -456, -258], "900 K": [-868, -670, -471, -271]}, "seebeck_coefficient_by_axis_microvolt_per_K": {"a": {"300 K": [-719, -520, -322, -122], "600 K": [null, null, null, null], "900 K": [null, null, null, null]}, "c": {"300 K": [-816, -617, -419, -222], "600 K": [-849, -651, -452, -251], "900 K": [-861, -663, -464, -263]}}, "conductivity_over_relaxation_time_1e18_per_ohm_m_s": {"300 K": [0.0059, 0.059, 0.59, 5.7], "600 K": [0.0048, 0.048, 0.48, 4.6], "900 K": [0.0039, 0.039, 0.39, 3.7]}, "conductivity_over_relaxation_time_by_axis_1e18_per_ohm_m_s": {"a": {"300 K": [0.00057, 0.0057, 0.055, 0.41], "600 K": [null, null, null, null], "900 K": [null, null, null, null]}, "c": {"300 K": [0.017, 0.17, 1.7, 16], "600 K": [0.014, 0.14, 1.4, 14], "900 K": [0.011, 0.11, 1.1, 11]}}, "fermi_level_above_the_conduction_band_bottom_eV": {"300 K": [-0.18, -0.12, -0.06, 0.0], "600 K": [-0.42, -0.3, -0.18, -0.05], "900 K": [-0.66, -0.48, -0.3, -0.12]}, "conductivity_mass_in_electron_masses": {"300 K": [4.8, 4.8, 4.8, 4.9], "600 K": [5.9, 5.9, 5.9, 6.1], "900 K": [7.3, 7.3, 7.3, 7.5]}, "seebeck_mass_in_electron_masses": {"300 K": [12, 12, 12, 11], "600 K": [7.7, 7.7, 7.7, 7.3], "900 K": [5.7, 5.7, 5.7, 5.4]}, "highest_power_factor_over_relaxation_time_1e10_W_per_m_K2_s": {"300 K": 27, "600 K": 29, "900 K": 26}, "doping_at_that_power_factor_per_cm3": {"300 K": 1e+21, "600 K": 1e+21, "900 K": 1e+21}, "seebeck_coefficient_at_that_power_factor_microvolt_per_K": {"300 K": -217, "600 K": -249, "900 K": -262}, "gap_of_these_bands_eV": 5.1}, "ground_state": {"method": "r²SCAN", "program": "dft", "energy_above_hull_meV_per_atom": 0, "magnetic_order": "none"}, "notes_on_the_results": {"notes": ["The bands are r²SCAN's, corrected by a fit to HSE06's own levels at 36 k-points. Near the edges the fit misses a point that is left out of it by about 1 meV, on average.", "The bands have a gap of 5.10 eV, against a gap of 3.77 eV in r²SCAN with spin–orbit coupling.", "Within 0.3 eV of their bottom, the conduction bands have minima at M (3 valleys), at Γ (one valley, 0.03 eV higher), at Γ (one valley, 0.04 eV higher), at H (one valley, 0.21 eV higher) and further off at other points. Valleys with a barrier of under 15 meV between them count as one. Where two bands cross, the interpolation can make the crossing look like a valley.", "The sums count the calculated bands' states within 1.2 eV of the band edges, with BoltzTraP2's limit on the Fermi function's argument (fd._FD_XMAX) set to 60. For the second set, our script finds the mean squared velocity at each energy in bins of 0.005 meV, on up to eight randomly shifted k-meshes.", "BoltzTraP2 interpolated the bands from 234 k-points that symmetry leaves distinct, and misses further points near the edges by about 1 meV. The crystal's lattice planes lie up to 10.0 Å apart, so each k-point near a band edge was put on a line of 16 across the zone, at right angles to those planes. As a check, the sums were repeated with lines of half as many, and with a Fourier series that is smoother from one line to the next, each time with other random shifts. That changes the given tables of Seebeck coefficients and conductivities by 2% or less, with a coefficient's size taken as at least 86 μV/K and at most 500. The values along an axis are null wherever it conducts under 2% as well as the best, since the fit's errors of a few meV can exceed the bands' own dispersion along it.", "The values without an axis are for grains of all orientations side by side. It can conduct under 5% as well in the plane of a and b as it does at best, so the coefficient there is of little use.", "The highest power factor is sought among the dopings of 10¹⁷ to 10²¹ per cm³ that give the coefficient the carriers' own sign, and leave the Fermi level within 0.5 eV of the gap. At 300, 600 and 900 K it is still rising at one of those limits."]}, "run_times": {"this_property": ["r²SCAN+SOC single point with band energies, 5 runs (30 atoms, 48 k-points): from 17 s (bands at 24 k-points) to 73 s (bands at 58 k-points) on 16 vCPUs, summing to 3.0 min.", "Gaussian-process model of a hybrid's correction to the bands, 3 runs: 2 s each on 4 vCPUs (Intel Xeon), summing to 6 s.", "HSE06+SOC single point with band energies, 5 runs (30 atoms, 18 k-points, bands at 6 k-points, light settings): 3.0 to 9.1 min each on 32 vCPUs (Intel Xeon), summing to 24 min.", "r²SCAN+SOC single point with band energies, 2 runs (30 atoms, 48 k-points, bands at 64 k-points): 2.4 to 2.9 min each on 16 vCPUs (Intel Xeon).", "BoltzTraP2, band interpolation and Boltzmann transport, 3 runs (30 atoms, 22 bands): from 20 s (130 irreducible k-points) to 23 s (234 irreducible k-points) on 4 vCPUs (AMD EPYC), summing to 64 s.", "BoltzTraP2, band interpolation and search for valleys (30 atoms, 22 bands, 112 irreducible k-points): 2 s on 4 vCPUs (AMD EPYC).", "Together these used 15 vCPU-hours."]}}